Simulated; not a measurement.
{"formula": "CsInCl3", "space_group": "I4/m", "property": "relaxed structure and ground state", "method": {"name": "RPBE", "program": "dft", "in_general": "The crystal is relaxed with density functional theory in a plane-wave PAW code, using RPBE, a GGA functional, with spin. DFT starts from a learned potential's guess (PET-MAD or PET-OMat) where that lies near the starting structure, and from the starting structure too where the guess goes far. A few collinear magnetic orders are tried wherever a moment survives, and the relaxation keeps the starting symmetry unless such an order lowers it. All this is at 0 K, for perfectly ordered crystals, without zero-point energy, spin–orbit coupling, a Hubbard U or long-range dispersion forces."}, "values": {"volume_Å3_per_atom": 38.0, "density_g_per_cm3": 3.09, "formation_energy_eV_per_atom": -1.463, "band_gap_eV": 2.13, "least_direct_gap_eV": 2.6, "magnetic_order": "none"}, "structure": {"cell": {"a": 8.1, "c": 11.585}, "sites": [["Cs", "4d", 0, 0.5, 0.25], ["In", "2a", 0, 0, 0], ["In", "2b", 0, 0, 0.5], ["Cl", "4e", 0, 0, 0.2248], ["Cl", "8h", 0.1864, 0.7386, 0]], "relaxed_in": "RPBE", "starting_structure": "a calculated one from the Open Quantum Materials Database", "before_relaxation": {"space_group": "I4/m", "cell": {"a": 17.144, "c": 11.125}, "sites": [["Cs", "4d", 0, 0.5, 0.25], ["Cs", "16i", 0.1081, 0.2121, 0.2206], ["In", "2a", 0, 0, 0], ["In", "2b", 0, 0, 0.5], ["In", "8h", 0.0928, 0.6943, 0], ["In", "8h", 0.244, 0.4163, 0], ["Cl", "4e", 0, 0, 0.2711], ["Cl", "8h", 0.0482, 0.8363, 0], ["Cl", "8h", 0.0486, 0.351, 0], ["Cl", "8h", 0.1374, 0.5544, 0], ["Cl", "8h", 0.2351, 0.7421, 0], ["Cl", "8h", 0.3642, 0.5626, 0], ["Cl", "16i", 0.0942, 0.6995, 0.2325]]}}, "notes_on_the_results": {"notes": ["Relaxed CsInCl₃: space group I4/m, 10 atoms in the primitive cell, 38.00 Å³ per atom, 3.09 g/cm³", "The crystal began in space group I4/m with 50 atoms in the primitive cell, and ended within 0.03 Å of this higher symmetry.", "Neighbours: Cs has 12 Cl (4 at 3.80, 4 at 4.06 and 4 at 4.40 Å) [distorted CsCl₁₂ cuboctahedron]. In1 has 6 Cl at 2.60 Å [InCl₆ octahedron]. In2 has 6 Cl at 3.19 Å [InCl₆ octahedron]. Cl1 has 2 In at 2.60 and 3.19 Å (180° apart) and 4 Cs at 4.06 Å. Cl2 has 2 In at 2.60 and 3.19 Å (163° apart) and 4 Cs (2 at 3.80 and 2 at 4.40 Å).", "DFT ends in this structure from a learned potential's guess, which lay near the starting structure.", "Formation energy: −1.463 eV per atom, from bcc Cs (space group Im-3m), tetragonal In (space group I4/mmm) and Cl₂ molecules.", "Magnetism: no moments survive from a start with parallel spins.", "Band gap (RPBE): 2.13 eV, indirect, from the zone-boundary point k = (0, 0, 1) to the zone-boundary point k = (0.5, 0, 0.5). The least direct gap is 2.60 eV, at a point near k = (0.4, 0.08, 0.68). Here k is in the reciprocal axes of the conventional cell."]}, "run_times": {"this_calculation": ["The learned potential PET-MAD, first guess at the structure, which DFT may not use (50 atoms): 18 s on 4 vCPUs (AMD EPYC).", "RPBE single point (50 atoms, 2×2×2 k-mesh, spin-polarised): 28 s on 16 vCPUs (Intel Xeon).", "RPBE single point (10 atoms, 3×3×3 k-mesh, spin-polarised): 8 s on 4 vCPUs (AMD EPYC).", "RPBE relaxation, 4 runs: from 8 s (10 atoms, 5×5×5 k-mesh, 2 steps) to 80 s (50 atoms, 2×2×2 k-mesh, 17 steps) on 16 vCPUs, summing to 2.8 min.", "RPBE relaxation (10 atoms, 3×3×3 k-mesh, 2 steps): 7 s on 4 vCPUs (AMD EPYC).", "RPBE single point with band energies, 4 runs (10 atoms, 3×3×3 k-mesh): from 8 s (bands at 23 k-points) to 17 s (bands at 70 k-points) on 4 vCPUs (AMD EPYC), summing to 51 s.", "Together these used 58 vCPU-minutes."]}}